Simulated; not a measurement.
{"formula": "Sc6Ir5Zn", "space_group": "Immm", "property": "Mössbauer parameters", "of": {"nucleus": "193Ir"}, "method": {"name": "r²SCAN", "program": "dft", "known_error": "These runs use's own PAW data, which differ from the ground state's."}, "notes": ["Spin–orbit coupling is left out, which can move the gradients at and beside Ir. In our tests it moved some heavy elements' by next to nothing, and Bi's in Bi₂Se₃ by over half."], "caution": "Some of these results are doubtful; see the notes after them.", "structure": {"cell": {"a": 4.58, "b": 6.389, "c": 13.775}, "sites": [["Sc", "4g", 0, 0.2465, 0], ["Sc", "8l", 0, 0.2514, 0.3317], ["Ir", "2b", 0, 0.5, 0.5], ["Ir", "4i", 0, 0, 0.1663], ["Ir", "4j", 0.5, 0, 0.3346], ["Zn", "2c", 0.5, 0.5, 0]], "relaxed_in": "r²SCAN", "starting_structure": "a calculated one from the Alexandria database"}, "values": {"sites": {"Ir1": {"isomer_shift_mm_per_s": 1.55, "quadrupole_splitting_mm_per_s": -0.57, "Vzz_1e21_V_per_m2": -3.5, "asymmetry": 0.62, "Vzz_axis": "along b"}, "Ir2": {"isomer_shift_mm_per_s": 1.15, "quadrupole_splitting_mm_per_s": -0.28, "Vzz_1e21_V_per_m2": -1.71, "asymmetry": 0.61, "Vzz_axis": "along b"}, "Ir3": {"isomer_shift_mm_per_s": 1.55, "quadrupole_splitting_mm_per_s": 0.27, "Vzz_1e21_V_per_m2": 1.69, "asymmetry": 0.43, "Vzz_axis": "along a"}}, "mean_isomer_shift_mm_per_s": 1.39}, "ground_state": {"method": "r²SCAN", "program": "dft", "energy_above_hull_meV_per_atom": 7, "magnetic_order": "none"}, "notes_on_the_results": {"notes": ["The parameters are for atoms at rest. Velocities are for the γ ray of 73 keV. The splitting has the sign of eQVzz, for the ground level's tabulated quadrupole moment Q of +751 mb (Stone, IAEA, INDC(NDS)-0833, 2021). A site's number counts its element's sites in the structure's order.", "At Ir1, a coarser mesh of k-points changes the quadrupole splitting by 0.08 mm/s.", "At Ir2, a coarser mesh of k-points changes the quadrupole splitting by 0.03 mm/s.", "At Ir3, a coarser mesh of k-points changes the quadrupole splitting by 0.04 mm/s.", "By Löwdin's projections in the DFT code, Ir1's d orbitals hold 8.14 electrons, and dxy + dx²−y² − (dxz + dyz)/2 − dz² is −0.02, with z along the axis of Vzz; Ir2's d orbitals hold 8.13 electrons, and dxy + dx²−y² − (dxz + dyz)/2 − dz² is +0.02, with z along the axis of Vzz; Ir3's d orbitals hold 8.13 electrons, and dxy + dx²−y² − (dxz + dyz)/2 − dz² is −0.02, with z along the axis of Vzz. These counts move charge from anions to cations, so they compare only between sites with like neighbours, and to about 0.03 electron. A positive imbalance makes Vzz more positive, but uneven p orbitals, which aren't counted, often outweigh it.", "The isomer shift is against Ir metal, from the density at the nucleus by a straight line that is fitted to the measured shifts of 7 sites. So few sites make the known error itself unsure, and five of them are complex ions, which we calculated in salts of our own choice."]}, "run_times": {"this_property": ["r²SCAN single point with electric field gradients (12 atoms, 960 k-points): 2.5 min on 4 vCPUs (Intel Xeon).", "r²SCAN single point with electric field gradients on a coarser k-mesh as a check (12 atoms, 480 k-points): 36 s on 4 vCPUs (Intel Xeon).", "r²SCAN single point (12 atoms, 480 k-points): 17 s on 16 vCPUs (AMD EPYC).", "Together these used 17 vCPU-minutes."]}}